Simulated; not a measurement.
{"formula": "CsAlO2", "space_group": "Fd-3m", "property": "Seebeck coefficient against doping and temperature", "of": {"carriers": "holes"}, "method": {"name": "Boltzmann equation at a constant relaxation time, on r²SCAN's bands with spin–orbit coupling", "program": "The DFT code and BoltzTraP2 26.3.1", "known_error": "In our only tests with gaps over 1 eV in r²SCAN, on three oxides and TiCoSb, whose gaps reach 2.2 eV, it fell short of all 14 measured coefficients, typically by a third."}, "notes": ["BoltzTraP2 interpolated the bands from 76 k-points that symmetry leaves distinct, and misses further points near the edges by about 1 meV.", "Each mass is that of one parabolic band with as many holes and the same conductivity or Seebeck coefficient.", "While one sign of carrier conducts, the coefficient depends on how the relaxation time changes with energy, and not on its length. The second set of values has scattering in proportion to the density of states, which in doped crystals missed measurements by more, nearly always falling short, and sometimes had the wrong sign.", "Doping only moves the Fermi level in the static crystal's bands, which is crude at 10²¹ per cm³. Phonon drag and polarons are left out, and whether the crystal can be so doped or so heated isn't calculated.", "The remaining notes are on the crystal's structure and ground state.", "The gap in r²SCAN is typically 20 to 30% too narrow, by our tests."], "caution": "Some of these results are doubtful; see the notes after them.", "values": {"net_doping_per_cm3": [1e+18, 1e+19, 1e+20, 1e+21], "seebeck_coefficient_microvolt_per_K": {"300 K": [756, 558, 360, 162], "600 K": [811, 612, 414, 215], "900 K": [840, 642, 444, 245]}, "seebeck_coefficient_with_scattering_by_density_of_states_microvolt_per_K": {"300 K": [747, 549, 351, 158], "600 K": [807, 608, 410, 212], "900 K": [837, 639, 440, 241]}, "conductivity_over_relaxation_time_1e18_per_ohm_m_s": {"300 K": [0.014, 0.14, 1.4, 13], "600 K": [0.012, 0.12, 1.2, 12], "900 K": [0.011, 0.11, 1.1, 11]}, "fermi_level_below_the_valence_band_top_eV": {"300 K": [-0.17, -0.11, -0.05, 0.02], "600 K": [-0.39, -0.27, -0.15, -0.02], "900 K": [-0.62, -0.44, -0.26, -0.07]}, "conductivity_mass_in_electron_masses": {"300 K": [2.0, 2.0, 2.0, 2.1], "600 K": [2.3, 2.3, 2.3, 2.3], "900 K": [2.5, 2.5, 2.5, 2.6]}, "seebeck_mass_in_electron_masses": {"300 K": [7.7, 7.7, 7.6, 6.9], "600 K": [5.8, 5.8, 5.8, 5.5], "900 K": [4.9, 4.9, 4.9, 4.7]}, "highest_power_factor_over_relaxation_time_1e10_W_per_m_K2_s": {"300 K": 36, "600 K": 56, "900 K": 65}, "doping_at_that_power_factor_per_cm3": {"300 K": 9e+20, "600 K": 1e+21, "900 K": 1e+21}, "seebeck_coefficient_at_that_power_factor_microvolt_per_K": {"300 K": 175, "600 K": 215, "900 K": 245}, "gap_of_these_bands_eV": 5.37}, "structure": {"origin_choice": 2, "cell": {"a": 8.126}, "sites": [["Cs", "8a", 0.125, 0.125, 0.125], ["Al", "8b", 0.375, 0.375, 0.375], ["O", "16d", 0.5, 0.5, 0.5]], "relaxed_in": "r²SCAN", "starting_structure": "a measured one from the Crystallography Open Database"}, "ground_state": {"method": "r²SCAN", "program": "dft", "energy_above_hull_meV_per_atom": 0, "magnetic_order": "none"}, "notes_on_the_results": {"notes": ["The bands have a gap of 5.37 eV, against a gap of 5.36 eV without spin–orbit coupling.", "Within 0.3 eV of their top, the valence bands have maxima at L (one valley), at Γ (one valley, 0.01 eV lower) and at Γ (one valley, 0.02 eV lower). Valleys with a barrier of under 15 meV between them count as one.", "The highest power factor is sought among the dopings of 10¹⁷ to 10²¹ per cm³ that give the coefficient the carriers' own sign, and leave the Fermi level within 0.5 eV of the gap. At 600 and 900 K it is still rising at one of those limits."]}, "run_times": {"this_property": ["r²SCAN+SOC single point with band energies, 2 runs (8 atoms, 4×4×4 k-mesh): 6 s (bands at 10 k-points) and 9 s (bands at 20 k-points) on 4 vCPUs (AMD EPYC).", "r²SCAN+SOC single point with band energies (8 atoms, 4×4×4 k-mesh, bands at 78 k-points): 9 s on 16 vCPUs (AMD EPYC).", "BoltzTraP2, band interpolation and Boltzmann transport (8 atoms, 10 bands, 76 irreducible k-points): 6 s on 4 vCPUs (Intel Xeon).", "BoltzTraP2, band interpolation and search for valleys (8 atoms, 10 bands, 76 irreducible k-points): 3 s on 4 vCPUs (Intel Xeon).", "Together these used 4.0 vCPU-minutes."]}}